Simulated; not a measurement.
{"formula": "HgCdGe2O6", "space_group": "C2/c", "property": "relaxed structure and formation energy", "method": {"name": "r²SCAN", "program": "dft", "known_error": "On oxides and halides in our tests, it missed measured formation enthalpies by 0.07 eV per atom and volumes by 1% on average. Its competing phases and elements may have used any of our builds. Put on one zero, their energies agreed within 0.13 meV per atom in nine of ten, but about one magnetic run in fifty ended in another state."}, "notes": ["A learned potential took the relaxation's first steps, and DFT finished it. No distortion of lower symmetry was looked for, except any that an order of spins or orbitals brings, so the crystal may be unstable against one.", "The values with spin–orbit coupling rest on a further run, with no atom moved. All the others leave it out.", "The hull is built from a list of measured and predicted phases of these elements, in the same method. Most of those were relaxed by a learned potential and then loosely by DFT, which in a few left the potential's cell as it was.", "A label such as O1 counts that element's sites, in the structure's order.", "Our list of phases has no other structure of this formula, so none was compared.", "The gap of an oxide of Zn, Cd, In or tetravalent Sn in r²SCAN is often half the real one."], "values": {"formation_energy_eV_per_atom": -1.449, "energy_above_hull_meV_per_atom": 1, "cohesive_energy_eV_per_atom": 4.08, "band_gap_eV": 2.06, "gap_is_direct": false, "least_direct_gap_eV": 2.19, "density_g_per_cm3": 6.66, "volume_Å3_per_atom": 13.81, "magnetic_order": "none", "formation_energy_with_spin_orbit_eV_per_atom": -1.446, "band_gap_with_spin_orbit_eV": 2.04, "least_direct_gap_with_spin_orbit_eV": 2.15, "dimensions_of_bonding": 3, "is_polar": false, "nearest_neighbours_Å": {"Ge–O": 1.73, "Hg–O": 2.08, "Cd–O": 2.22}, "neighbours": {"Hg": "4 O (2 at 2.08 and 2 at 2.54 Å, the nearest two 173° apart) [HgO₄, all to one side, with angles of 77, 86, 89 and 173°; 4 more O at 2.98 to 3.04 Å]", "Cd": "6 O (2 at 2.22 and 4 at 2.36 Å) [CdO₆ octahedron, angles 83 to 100°]", "Ge": "4 O at 1.73 to 1.78 Å [GeO₄ tetrahedron, angles 105 to 116°]", "O1": "1 Ge at 1.73 Å, 2 Cd at 2.22 and 2.36 Å and 1 Hg at 2.54 Å", "O2": "1 Ge at 1.75 Å, 1 Hg at 2.08 Å (Ge–O–Hg 113°) and 1 Cd at 2.36 Å", "O3": "2 Ge at 1.77 and 1.78 Å (130° apart)"}, "shortest_distances_of_other_pairs_Å": {"Hg–Ge": 3.2, "Ge–Ge": 3.23, "Hg–Cd": 3.34, "Cd–Cd": 3.42, "Cd–Ge": 3.49}, "lowest_mixture_of_other_formulas": [{"formula": "Cd2Ge3O8", "space_group": "C2/m", "share_of_atoms": 0.65, "formation_energy_eV_per_atom": -1.687, "structure_is_from": "Alexandria"}, {"formula": "HgO", "space_group": "Pnma", "share_of_atoms": 0.2, "formation_energy_eV_per_atom": -0.403, "structure_is_from": "the Materials Project"}, {"formula": "GeO2", "space_group": "P4_2/mnm", "share_of_atoms": 0.15, "formation_energy_eV_per_atom": -1.818, "structure_is_from": "the Materials Project"}], "energy_above_that_mixture_meV_per_atom": 1}, "structure": {"cell": {"a": 10.456, "b": 9.951, "c": 5.617, "beta": 109.03}, "sites": [["Hg", "4e", 0, 0.221, 0.25], ["Cd", "4e", 0, 0.5981, 0.25], ["Ge", "8f", 0.2, 0.0801, 0.7428], ["O", "8f", 0.125, 0.4218, 0.1515], ["O", "8f", 0.124, 0.2341, 0.6247], ["O", "8f", 0.1375, 0.0368, 0.991]], "relaxed_in": "r²SCAN", "before_relaxation": {"source": "a calculated one from the Alexandria database", "space_group": "C2/c", "cell": {"a": 10.679, "b": 10.137, "c": 5.694, "beta": 109.36}, "sites": [["Hg", "4e", 0, 0.2193, 0.25], ["Cd", "4e", 0, 0.5991, 0.25], ["Ge", "8f", 0.2024, 0.08, 0.7437], ["O", "8f", 0.1235, 0.4204, 0.151], ["O", "8f", 0.1248, 0.2325, 0.6265], ["O", "8f", 0.1404, 0.0359, 0.9909]]}}, "notes_on_the_results": {"notes": ["Through its 4 O, Hg shares edges with 3 Cd, and corners with 4 Ge. Through its 6 O, Cd shares edges with 3 Hg and 2 Cd, and corners with 6 Ge. Through its 4 O, Ge shares corners with 2 Hg, 3 Cd and 2 Ge (Ge–O–Ge 130°).", "The formation energy is relative to solid Hg, hcp Cd, diamond Ge and O₂ molecules.", "No moments survive from a start with parallel spins.", "The band gap is indirect, from a point near k = (0.06, 0.01, −0.36) to Γ. The least direct gap lies at Γ. Here k is in the reciprocal axes of the conventional cell."]}, "run_times": {"relaxation_and_ground_state": ["The learned potential PET-MAD, first guess at the structure, which DFT may not use (20 atoms): 13 s on 4 vCPUs (AMD EPYC).", "r²SCAN single point, 2 runs (20 atoms): 7 s (24 k-points) and 11 s (36 k-points, spin-polarised) on 4 vCPUs (AMD EPYC).", "r²SCAN single point (20 atoms, 144 k-points): 10 s on 16 vCPUs (Intel Xeon).", "r²SCAN relaxation (20 atoms, 36 k-points, 6 steps): 6 s on 16 vCPUs (AMD EPYC).", "r²SCAN single point with band energies (20 atoms, 36 k-points, bands at 91 k-points): 7 s on 16 vCPUs (AMD EPYC).", "r²SCAN single point with band energies, 2 runs (20 atoms, 36 k-points): 9 s (bands at 22 k-points) and 12 s (bands at 17 k-points) on 4 vCPUs (AMD EPYC).", "r²SCAN+SOC single point with band energies (20 atoms, 24 k-points, bands at 13 k-points): 9 s on 16 vCPUs (AMD EPYC).", "Together these used 12 vCPU-minutes."]}}